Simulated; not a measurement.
{"formula": "KNaY2F8", "space_group": "Pmmm", "property": "effective masses", "method": {"name": "r²SCAN without spin–orbit coupling or phonons, as the bare bands' conductivity masses, averaged over each edge's carriers at 300 K", "program": "The DFT code and BoltzTraP2 26.3.1", "known_error": "We have no test on bands as narrow as its holes', whose masses depend strongly on the functional, and whose real carriers often hop as small polarons, while in our tests the electrons' masses of 12 semiconductors were 8% off HSE06's."}, "notes": ["A carrier's mass is the harmonic mean over directions.", "The distance to the next band is the least at one k-point, among the states within 0.1 eV of the edge.", "Values are capped at 50 mₑ. A heavier mass is only rough, and the interpolation's noise can make it far too light.", "Coordinates of k are in the reciprocal axes of the conventional cell.", "The remaining notes are on the crystal's structure and ground state.", "The gap of a halide in r²SCAN is typically 25 to 35% too narrow, by our tests."], "structure": {"cell": {"a": 3.829, "b": 5.823, "c": 7.636}, "sites": [["K", "1a", 0, 0, 0], ["Na", "1c", 0, 0, 0.5], ["Y", "2t", 0.5, 0.5, 0.2544], ["F", "2o", 0.5, 0.2904, 0], ["F", "2p", 0.5, 0.2759, 0.5], ["F", "4u", 0, 0.2833, 0.2605]], "relaxed_in": "r²SCAN", "starting_structure": "a calculated one from the Alexandria database"}, "values": {"electron_mass_mₑ": 0.71, "electron_masses_by_direction_mₑ": {"along b": 0.64, "along a": 0.75, "along c": 0.76}, "electron_density_of_states_mass_mₑ": 0.68, "effective_density_of_conduction_states_at_300_K_per_cm3": 1.4e+19, "conduction_bottom_at": "Γ", "distance_to_the_next_conduction_band_eV": 0.25, "hole_mass_mₑ": 3.2, "hole_masses_by_direction_mₑ": {"along c": 2.2, "along a": 2.2, "along b": "over 50"}, "hole_density_of_states_mass_mₑ": 4.4, "effective_density_of_valence_states_at_300_K_per_cm3": 2.3e+20, "valence_top_at": "zone-boundary point k = (0.5, 0, 0)", "distance_to_the_next_valence_band_eV": 0.14}, "ground_state": {"method": "r²SCAN", "program": "dft", "energy_above_hull_meV_per_atom": 37, "magnetic_order": "none"}, "notes_on_the_results": {"notes": ["Holes, whose edge lies at the zone-boundary point k = (0.5, 0, 0): 2.18 mₑ along c, 2.19 along a and 63 along b, with a harmonic mean of 3.22. Their density-of-states mass, with all bands and valleys, is 4.36 mₑ. At the edge's own wavevector, the next band lies 0.21 eV lower. Among the states within 0.1 eV of the edge, that vertical distance falls to about 0.14 eV."]}, "run_times": {"this_property": ["r²SCAN single point with band energies, 2 runs (12 atoms, 48 k-points): 15 s (bands at 69 k-points) and 15 s (bands at 109 k-points) on 4 vCPUs (Intel Xeon).", "r²SCAN single point with band energies, 3 runs (12 atoms, 48 k-points): from 10 s (bands at 236 k-points) to 13 s (bands at 320 k-points) on 16 vCPUs (Intel Xeon), summing to 33 s.", "BoltzTraP2, band interpolation and Boltzmann transport (12 atoms, 6 bands, 374 irreducible k-points): 5 s on 4 vCPUs (AMD EPYC).", "Together these used 11 vCPU-minutes."]}}